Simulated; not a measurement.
{"formula": "TlZnRuF6", "space_group": "Imma", "property": "refractive index and optical absorption", "method": {"name": "r²SCAN by independent particles, moved to HSE06's gap, without excitons, local fields, phonons or spin–orbit coupling", "program": "dft", "known_error": "We have no test on magnets, and in our tests on 54 other crystals with direct gaps over 1.2 eV, it missed the refractive index measured below the gap by 3% on average."}, "notes": ["Spin–orbit coupling, which is left out, may change the gap and this spectrum.", "The onsets share the error of HSE06's gap. In our one test on a magnet of a 4d or 5d metal HSE06's gap was about 2 eV wider than the measured one, and in 44 magnetic insulators of 3d metals it missed by 0.7 eV on average.", "Coordinates of k are in the reciprocal axes of the conventional cell.", "The remaining notes are on the crystal's structure and ground state.", "The magnetic orders were compared without spin–orbit coupling, which is strong on Ru, and can change which is lowest.", "r²SCAN can choose the wrong magnetic order, or give one to a crystal that really has none."], "caution": "Some of these results are doubtful; see the notes after them.", "structure": {"cell": {"a": 7.236, "b": 7.398, "c": 10.476}, "sites": [["Tl", "4e", 0, 0.25, 0.5914], ["Zn", "4c", 0.25, 0.25, 0.25], ["Ru", "4a", 0, 0, 0], ["F", "4e", 0, 0.25, 0.3222], ["F", "4e", 0, 0.25, 0.9194], ["F", "16j", 0.201, 0.0478, 0.1227]], "relaxed_in": "r²SCAN", "starting_structure": "a calculated one from the Alexandria database"}, "values": {"refractive_index_at_long_wavelengths": 1.67, "electronic_permittivity": 2.78, "refractive_index_at_589_nm": 1.7, "refractive_index_at_589_nm_by_polarisation": {"along a": 1.68, "along b": 1.73, "along c": 1.67}, "birefringence_at_long_wavelengths": 0.037, "birefringence_at_589_nm": 0.056, "abbe_number": null, "onset_of_direct_absorption_at_1_per_μm_eV": 2.92, "onset_above_band_gap_eV": 0.33, "onset_of_direct_absorption_at_10_per_μm_eV": 4.27, "direct_absorption_at_589_nm_per_μm": 0, "efficiency_of_an_ideal_solar_cell_0.5_μm_thick_by_direct_absorption_percent": 1.9}, "ground_state": {"method": "r²SCAN", "program": "dft", "energy_above_hull_meV_per_atom": 44, "magnetic_order": "antiferromagnetic"}, "notes_on_the_results": {"notes": ["Every transition is moved up by 1.87 eV, which makes the least direct gap 2.61 eV, as in HSE06. That is also its band gap, to within 0.02 eV.", "The transition across r²SCAN's least direct gap, at the zone-boundary point k = (0, 0, 1), is forbidden or nearly so: its Kane energy 2|p|²/m is under 0.01 eV. No transition at that point up to 3.0 eV higher has a mean Kane energy of 1 eV.", "Direct absorption that is under 1 per μm, but can still matter in a thick piece, begins at the least direct gap of 2.61 eV.", "Some polarisation reaches 1 per μm at 2.90 eV, and each has done so by 4.28 eV. But they don't all reach it at once until 4.91 eV. By axis, it is first reached at 4.12 eV along a, 2.90 eV along b and 4.27 eV along c.", "Up to 10 eV, the mean ε₂, smoothed by 0.1 eV, has peaks of 0.79 at 4.3 eV, 0.60 at 5.8 eV and 4.5 at 9.4 eV.", "The mean index rises by 0.0238 from 656 to 486 nm, for an Abbe number of 29.3, which doesn't count, since the crystal absorbs at or near those wavelengths.", "Sunlight (AM1.5G) offers 5.1 mA/cm² above the band gap of 2.59 eV, of which a film 500 nm thick on a mirror, with no reflection at its front, absorbs 0.9. With only the radiative loss of a perfect absorber with that gap, a film's efficiency would be 1.9%. That is as uncertain as the absorption near the edge.", "The shift exceeds the gap that it corrects, so the strength of the absorption near the edge is uncertain. Where that absorption is strong, the index is uncertain too, even at long wavelengths. In a magnet one shift for all transitions is crude, and those within an ion's own shell, which colour many such crystals, are missing. With Tl, spin–orbit coupling could lower the edge by anything from almost nothing to about 1.2 eV, and no value from this spectrum is corrected for that. If p, d or f levels of Tl form a band edge, spin–orbit coupling mixes them, which can brighten a weak or forbidden transition, though not one that parity forbids, and can shrink the spread between polarisations.", "The remaining notes are on the crystal's structure and ground state.", "Without a U, the gap in r²SCAN of a compound with moments on an open d shell can be several times too narrow."]}, "run_times": {"this_property": ["HSE06 single point with band energies (18 atoms, 3×3×3 k-mesh, bands at 6 k-points, spin-polarised): 79 s on 16 vCPUs (Intel Xeon).", "r²SCAN single point with independent-particle optics (18 atoms, 5×5×5 k-mesh, 152 bands, k·p interpolation between the k-points, spin-polarised): 63 s on 16 vCPUs (Intel Xeon).", "r²SCAN single point with independent-particle optics (18 atoms, 5×5×5 k-mesh, 1 k-point for the optics, 34 empty bands, spin-polarised): 46 s on 16 vCPUs (Intel Xeon).", "Together these used 50 vCPU-minutes."]}}